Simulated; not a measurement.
{"formula": "EuMg2Bi2", "space_group": "P-3m1", "property": "electric field gradients and quadrupole couplings", "method": {"name": "r²SCAN+rVV10", "program": "dft", "known_error": "In our tests on 74 crystals, none a known magnet or with a U, 83 quadrupole couplings lay typically 10% from the measured ones, but small ones can be far off, and in four salts with nearly degenerate d orbitals Fe's Mössbauer splittings were mostly 1.6 to 3 times too large."}, "notes": ["The gradients are for atoms at rest. Vzz is the tensor's principal value of largest size. A coupling is the size of eQVzz/h, for the isotope's tabulated quadrupole moment Q (Stone, IAEA, INDC(NDS)-0833, 2021, and for Bi arXiv:2503.19488). The gradients are calculated with harder PAW data than usual, which can change the gradients at elements other than Bi by about a tenth.", "Spin–orbit coupling is left out, which can move the gradients at and beside Eu and Bi. In our tests it moved some heavy elements' by next to nothing, and Bi's in Bi₂Se₃ by over half.", "We haven't compared a gradient at Eu with measurement, so the known error doesn't cover it.", "The gradients are those of the magnetic state, whose order, uneven filling of the orbitals or slight distortion can give a site a gradient or an asymmetry that the structure's symmetry forbids. Where it makes a site's atoms differ, the largest is given. An NQR line leaves out the hyperfine field of that order, which would split it.", "The remaining notes are on the crystal's structure and ground state.", "r²SCAN can make the volume of a compound of divalent Eu 5% too small.", "r²SCAN puts europium's filled 4f states too high, so the real gap may be much wider than r²SCAN's.", "With spin–orbit coupling a gap in r²SCAN+rVV10 is usually too narrow, so it needn't be nearer the real one than the gap without.", "r²SCAN+rVV10 can choose the wrong magnetic order, or give one to a crystal that really has none."], "structure": {"cell": {"a": 4.773, "c": 7.8}, "sites": [["Eu", "1a", 0, 0, 0], ["Mg", "2d", "1/3", "2/3", 0.372], ["Bi", "2d", "1/3", "2/3", 0.7521]], "relaxed_in": "r²SCAN+rVV10", "starting_structure": "a measured one from the Crystallography Open Database"}, "values": {"sites": {"Eu": {"Vzz_1e21_V_per_m2": -0.55, "asymmetry": 0.0, "isotope": "151Eu", "quadrupole_coupling_size_MHz": 12.0, "highest_NQR_line_MHz": 3.6}, "Mg": {"Vzz_1e21_V_per_m2": -0.049, "asymmetry": 0.0, "isotope": "25Mg", "quadrupole_coupling_size_MHz": 0.234, "highest_NQR_line_MHz": 0.07}, "Bi": {"Vzz_1e21_V_per_m2": 2.78, "asymmetry": 0.0, "Vzz_axis": "along c (towards a neighbouring Mg)", "isotope": "209Bi", "quadrupole_coupling_size_MHz": 28.4, "highest_NQR_line_MHz": 4.73}}}, "ground_state": {"method": "r²SCAN+rVV10", "program": "dft", "energy_above_hull_meV_per_atom": 0, "magnetic_order": "antiferromagnetic"}, "notes_on_the_results": {"notes": ["By Löwdin's projections, Bi's p orbital along the axis of Vzz holds 1.52 electrons, and the two across it 1.52 each on average. These counts move charge from anions to cations, so they compare only between sites with like neighbours, and to about 0.03 electron. In our tests an imbalance of under 0.2 electron followed the gradient poorly."]}, "run_times": {"this_property": ["r²SCAN+rVV10 single point with electric field gradients (10 atoms, 432 k-points, spin-polarised, 800 eV cutoff): 62 s on 16 vCPUs (AMD EPYC).", "r²SCAN+rVV10 single point (10 atoms, 432 k-points, spin-polarised): 30 s on 16 vCPUs (AMD EPYC).", "Together these used 25 vCPU-minutes."]}}